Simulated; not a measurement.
{"formula": "In3VO6", "space_group": "R-3", "property": "surface energy and work function", "of": {"face": "(2 1 -3 4)", "termination": "InO, with InO at 0.11 Å and O at 0.20 Å beneath it as cut"}, "method": {"name": "r²SCAN on a slab", "program": "dft", "known_error": "In our r²SCAN tests on four faces of Fe and Ni, work functions were 0.25 to 1.0 eV too low, and Fe's mean surface energy matched measurement; other magnets' are untested."}, "notes": ["The slab was started in the crystal's magnetic order, and no other was tried at the face.", "The surface stress is rough: in our test on one face of a metal, it went from 0.8 to 1.9 N/m with the mesh and the thickness.", "The moments are sizes, for each element's outermost atoms, however deep those lie. Each is within a sphere whose radius is about 0.4 of its atom's shortest bond, so a change in that bond at the face changes the value by that alone.", "The cut breaks 12.7 In–O (2.13 to 2.27 Å) and 3.2 V–O (1.98 to 2.02 Å) bonds per nm², for the two new faces together.", "The slab's atoms weren't shaken in DFT, so any distortion that orders the orbitals at the face may have been missed. In our tests with a U on six faces whose ions have a choice of orbitals, shaking lowered two surface energies, by 12 and 23%.", "The slab is bare and stoichiometric. A learned potential (PET-OMat) chose its cut and starting positions, from which r²SCAN relaxed it. A reconstruction may have been missed, and no other thickness was tried.", "The remaining notes are on the crystal's structure and ground state.", "Without a U, r²SCAN can turn an insulating oxide or halide with moments into a metal.", "r²SCAN can give a metal moments that are too large, or that the real one lacks, and can choose the wrong order."], "caution": "Some of these results are doubtful; see the notes after them.", "structure": {"cell": {"a": 8.992, "c": 10.613}, "sites": [["In", "18f", 0.0418, 0.2669, 0.2071], ["V", "3a", 0, 0, 0], ["V", "3b", 0, 0, 0.5], ["O", "18f", 0.024, 0.2058, 0.4027], ["O", "18f", 0.0262, 0.1854, 0.881]], "relaxed_in": "r²SCAN", "starting_structure": "a calculated one from the Alexandria database", "slab": {"atoms": 120, "thickness_A": 11.8, "surface_cell": {"a": 6.34, "b": 19.91, "gamma": 88.8}}}, "values": {"surface_energy_J_per_m2": 1.15, "work_function_eV": 4.43, "tensile_surface_stress_averaged_over_directions_N_per_m": 1.1, "outer_atoms_move_out_from_slab_middle_A": {"In": -0.06, "O": -0.1}, "moment_within_spheres_of_topmost_atoms_μB": {"V": 0.93}, "their_moment_within_spheres_in_the_crystal_μB": {"V": 1.52}}, "ground_state": {"method": "r²SCAN", "program": "dft", "energy_above_hull_meV_per_atom": 38, "magnetic_order": "ferromagnetic", "kind_of_order_is_decided_in_this_method": false}, "notes_on_the_results": {"notes": ["The slab has a gap of 0.11 eV, at whose middle the Fermi level is taken.", "In r²SCAN+U (U = 1 eV on V) the crystal has a gap of 0.44 eV. Here it's relaxed and cut without the U, which our slabs keep only for closed shells, or for magnets with a clear gap. The slab's d or f electrons may still have settled in other orbitals than the crystal's, which isn't checked directly.", "The remaining notes are on the crystal's structure and ground state.", "The magnetic order is undecided, since the lowest states are too close to rank with confidence.", "A distortion to a lower symmetry strains the crystal by up to 1.0% and shifts atoms by up to 0.03 Å, which is averaged out in the structure that is given."]}, "run_times": {"this_property": ["The learned potential PET-OMat, first guess at the structure, which DFT may not use (20 atoms): 9 s on 4 vCPUs (AMD EPYC).", "The learned potential PET-OMat, screening and relaxations of candidate slabs, 7 runs: from 11 s (at most 96 atoms) to 5.8 min (at most 96 atoms, 12 faces) on 16 vCPUs (AMD EPYC), summing to 16 min.", "r²SCAN relaxation in a fixed cell, 5 runs (spin-polarised, cell with vacuum): from 14 min (40 atoms, 36 k-points, 23 steps) to 22 min (80 atoms, 20 k-points, 14 steps) on 16 vCPUs (AMD EPYC), summing to 98 min.", "r²SCAN single point, 9 runs (spin-polarised): from 3.3 min (20 atoms, 891 k-points) to 28 min (140 atoms, 24 k-points, cell with vacuum) on 16 vCPUs (AMD EPYC), summing to 1.8 h.", "r²SCAN single point with band energies, 2 runs (spin-polarised, cell with vacuum): 14 min (120 atoms, 27 k-points, bands at 11 k-points) and 21 min (80 atoms, 42 k-points, bands at 17 k-points) on 16 vCPUs (AMD EPYC).", "Together these used 69 vCPU-hours.", "These runs were for 5 cuts of its faces together."]}}